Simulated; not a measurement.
{"material": "amorphous Si₀.₈Al₀.₂O₀.₇₆N₀.₇₆ on 4H-SiC", "family": "amorphous insulators on GaN and silicon carbide", "design": {"channel": "4H-SiC", "host": "Si", "guest": "Al", "share": 0.2, "nitrogen": 0.5}, "what": "one periodic stack of amorphous Si₀.₈Al₀.₂O₀.₇₆N₀.₇₆ and 4H-SiC(0001), with two interfaces", "formula": "Al10C120H24N42O42Si159", "method": "Quenched from the melt with the learned potential PET-MAD, and partly relaxed in r²SCAN with the channel's inner planes held. The barriers use this stack's line-up, HSE06 edges for the channel, and dielectric-dependent PBE0 edges for the vibrating glass. The channel is two mirrored halves, whose backs are capped with hydrogen and face each other across a gap.", "check_against_measurements": {"summary": "Barriers for holes were compared with 18 photoemission values from three groups, mostly of simple oxides on GaN. A change of insulator within one group's values was 0.63 eV off, against 1.03 eV for predicting no change, but among the metal oxides alone it was hardly better than predicting no change. Barriers for electrons failed the same check (1.6 eV off, no better than no change), and oxynitrides, the interface's own dipole and the other properties are unchecked.", "properties": {"barrier for holes": {"bar": "missed, with an error in a change of 0.63 eV, where 0.5 was allowed and predicting no change gives 1.03", "least_change_taken_as_resolved": "0.65 eV"}}, "failed": {"barrier for electrons": "an error in a change of 1.63 eV, against a bar of 0.50 and 1.60 for predicting no change"}}, "known_limit": "Against 12 measured cases on GaN and SiC, ten of this method's conduction edges were within about 0.8 eV, as often high as low. MgO's was about 3 eV too low, and that of an oxide of Al and Ti 1.5 eV too high. So a change in the barrier for electrons between insulators was no better than predicting none.", "caveats": ["By our own rule, a cell is partly crystallised if its cations' strongest Bragg peak is over half a perfect crystal's. Glassy ones have 0.15 to 0.4 of it, and some lie between.", "The hybrid's gaps of these glasses can miss those of real films by about 2 eV either way. Silica's is 9.9 eV against a measured 8.9 (Afanas'ev and Stesmans, 2000), and MgO's barriers on GaN are 2.3 eV for holes and 0.1 for electrons, against a measured 1.2 and 2.8 (Supardan and colleagues, 2019)."], "against_photoemission": "This very pair wasn't compared. In the check's SiO₂ on 4H-SiC, the insulator's conduction edge over the channel's valence edge is 0.13 eV above one group's measured value, and the barrier for holes is 0.88 eV above one group's measured value. Nitrogen moves the valence edge, and this design may miss by another amount.", "quench_ps": 13.8, "partly_crystallised": false, "strongest_bragg_peak_of_the_cations": 0.207, "barriers_ev": {"electrons": 1.633, "holes": 1.342}, "r2scan_gap_at_one_k_point_ev": 2.192, "largest_force_left_ev_angstrom": 0.059, "structure_from_learned_potential": {"lattice_angstrom": [[9.228, 5.328, 0.0], [-9.228, 5.328, 0.0], [0.0, 0.0, 46.143]], "sites_fractional": [["Si", 0.9998, 0.5058, 0.5937], ["Si", 0.1694, 0.8334, 0.5935], ["Si", 0.9988, 0.0081, 0.5925], ["Si", 0.1674, 0.3356, 0.5928], ["Si", 0.327, 0.6598, 0.5939], ["Si", 0.3361, 0.1653, 0.5934], ["Si", 0.4955, 0.4969, 0.5953], ["Si", 0.6604, 0.8386, 0.5936], ["Si", 0.5005, 0.9982, 0.5949], ["Si", 0.6665, 0.3389, 0.5925], ["Si", 0.8344, 0.6768, 0.5964], ["Si", 0.8345, 0.1772, 0.5934], ["C", 0.1651, 0.667, 0.5795], ["C", 0.3346, 0.9997, 0.5799], ["C", 0.1681, 0.168, 0.5804], ["C", 0.3343, 0.4997, 0.5797], ["C", 0.4942, 0.8311, 0.5803], ["C", 0.4992, 0.3351, 0.5798], ["C", 0.6643, 0.6692, 0.5821], ["C", 0.8314, 0.0055, 0.5799], ["C", 0.6652, 0.1687, 0.5805], ["C", 0.8339, 0.5079, 0.5808], ["C", 0.0016, 0.8395, 0.5815], ["C", 0.0018, 0.3392, 0.5794], ["Si", 0.1663, 0.6664, 0.5391], ["Si", 0.3339, 0.9998, 0.5393], ["Si", 0.1668, 0.1665, 0.5391], ["Si", 0.3338, 0.5001, 0.5392], ["Si", 0.4987, 0.8327, 0.5394], ["Si", 0.4998, 0.3338, 0.5391], ["Si", 0.6659, 0.6665, 0.5402], ["Si", 0.8329, 0.001, 0.5391], ["Si", 0.6662, 0.1666, 0.5394], ["Si", 0.8336, 0.5021, 0.5396], ["Si", 0.0002, 0.8343, 0.5397], ["Si", 0.0005, 0.3348, 0.539], ["C", 0.1667, 0.5, 0.5258], ["C", 0.3333, 0.8333, 0.5258], ["C", 0.1667, 1.0, 0.5258], ["C", 0.3333, 0.3333, 0.5258], ["C", 0.5, 0.6667, 0.5258], ["C", 0.5, 0.1667, 0.5258], ["C", 0.6667, 0.5, 0.5258], ["C", 0.8333, 0.8333, 0.5258], ["C", 0.6667, 1.0, 0.5258], ["C", 0.8333, 0.3333, 0.5258], ["C", 0.0, 0.6667, 0.5258], ["C", 0.0, 0.1667, 0.5258], ["Si", 0.1667, 0.5, 0.4848], ["Si", 0.3333, 0.8333, 0.4848], ["Si", 0.1667, 1.0, 0.4848], ["Si", 0.3333, 0.3333, 0.4848], ["Si", 0.5, 0.6667, 0.4848], ["Si", 0.5, 0.1667, 0.4848], ["Si", 0.6667, 0.5, 0.4848], ["Si", 0.8333, 0.8333, 0.4848], ["Si", 0.6667, 1.0, 0.4848], ["Si", 0.8333, 0.3333, 0.4848], ["Si", 0.0, 0.6667, 0.4848], ["Si", 0.0, 0.1667, 0.4848], ["C", 0.1667, 0.6667, 0.4711], ["C", 0.3333, 0.0, 0.4711], ["C", 0.1667, 0.1667, 0.4711], ["C", 0.3333, 0.5, 0.4711], ["C", 0.5, 0.8333, 0.4711], ["C", 0.5, 0.3333, 0.4711], ["C", 0.6667, 0.6667, 0.4711], ["C", 0.8333, 0.0, 0.4711], ["C", 0.6667, 0.1667, 0.4711], ["C", 0.8333, 0.5, 0.4711], ["C", 0.0, 0.8333, 0.4711], ["C", 0.0, 0.3333, 0.4711], ["Si", 0.1667, 0.6667, 0.4302], ["Si", 0.3333, 0.0, 0.4302], ["Si", 0.1667, 0.1667, 0.4302], ["Si", 0.3333, 0.5, 0.4302], ["Si", 0.5, 0.8333, 0.4302], ["Si", 0.5, 0.3333, 0.4302], ["Si", 0.6667, 0.6667, 0.4302], ["Si", 0.8333, 0.0, 0.4302], ["Si", 0.6667, 0.1667, 0.4302], ["Si", 0.8333, 0.5, 0.4302], ["Si", 0.0, 0.8333, 0.4302], ["Si", 0.0, 0.3333, 0.4302], ["C", 1.0, 0.5, 0.4167], ["C", 0.1667, 0.8333, 0.4167], ["C", 0.0, 0.0, 0.4167], ["C", 0.1667, 0.3333, 0.4167], ["C", 0.3333, 0.6667, 0.4167], ["C", 0.3333, 0.1667, 0.4167], ["C", 0.5, 0.5, 0.4167], ["C", 0.6667, 0.8333, 0.4167], ["C", 0.5, 1.0, 0.4167], ["C", 0.6667, 0.3333, 0.4167], ["C", 0.8333, 0.6667, 0.4167], ["C", 0.8333, 0.1667, 0.4167], ["Si", 1.0, 0.5, 0.3756], ["Si", 0.1667, 0.8333, 0.3756], ["Si", 0.0, 0.0, 0.3756], ["Si", 0.1667, 0.3333, 0.3756], ["Si", 0.3333, 0.6667, 0.3756], ["Si", 0.3333, 0.1667, 0.3756], ["Si", 0.5, 0.5, 0.3756], ["Si", 0.6667, 0.8333, 0.3756], ["Si", 0.5, 1.0, 0.3756], ["Si", 0.6667, 0.3333, 0.3756], ["Si", 0.8333, 0.6667, 0.3756], ["Si", 0.8333, 0.1667, 0.3756], ["C", 0.1667, 0.6667, 0.362], ["C", 0.3333, 0.0, 0.362], ["C", 0.1667, 0.1667, 0.362], ["C", 0.3333, 0.5, 0.362], ["C", 0.5, 0.8333, 0.362], ["C", 0.5, 0.3333, 0.362], ["C", 0.6667, 0.6667, 0.362], ["C", 0.8333, 0.0, 0.362], ["C", 0.6667, 0.1667, 0.362], ["C", 0.8333, 0.5, 0.362], ["C", 0.0, 0.8333, 0.362], ["C", 0.0, 0.3333, 0.362], ["H", 0.1667, 0.6667, 0.3388], ["H", 0.3333, 0.0, 0.3388], ["H", 0.1667, 0.1667, 0.3388], ["H", 0.3333, 0.5, 0.3388], ["H", 0.5, 0.8333, 0.3388], ["H", 0.5, 0.3333, 0.3388], ["H", 0.6667, 0.6667, 0.3388], ["H", 0.8333, 0.0, 0.3388], ["H", 0.6667, 0.1667, 0.3388], ["H", 0.8333, 0.5, 0.3388], ["H", 0.0, 0.8333, 0.3388], ["H", 0.0, 0.3333, 0.3388], ["Si", 0.0002, 0.492, 0.9964], ["Si", 0.1667, 0.8324, 0.9998], ["Si", 0.9951, 0.001, 0.9961], ["Si", 0.1733, 0.3346, 0.0016], ["Si", 0.3325, 0.6638, 0.999], ["Si", 0.3329, 0.1622, 0.9995], ["Si", 0.505, 0.5066, 0.0014], ["Si", 0.6661, 0.8348, 0.0026], ["Si", 0.5027, 0.0044, 0.0009], ["Si", 0.6675, 0.3354, 0.0007], ["Si", 0.8339, 0.6689, 0.0017], ["Si", 0.8342, 0.1715, 0.9997], ["C", 0.1647, 0.6624, 0.0116], ["C", 0.3336, 0.998, 0.0146], ["C", 0.1646, 0.1629, 0.0126], ["C", 0.3368, 0.5032, 0.0148], ["C", 0.4969, 0.8324, 0.0132], ["C", 0.4995, 0.3341, 0.0129], ["C", 0.6689, 0.6689, 0.016], ["C", 0.8343, 0.0041, 0.0126], ["C", 0.6696, 0.1709, 0.0144], ["C", 0.8376, 0.5007, 0.0124], ["C", 0.0006, 0.8377, 0.0129], ["C", 0.0032, 0.3334, 0.0133], ["Si", 0.166, 0.6655, 0.0537], ["Si", 0.3331, 0.9995, 0.0547], ["Si", 0.1656, 0.1648, 0.054], ["Si", 0.3341, 0.5011, 0.0551], ["Si", 0.4984, 0.8325, 0.0545], ["Si", 0.4996, 0.333, 0.0543], ["Si", 0.6669, 0.6667, 0.0557], ["Si", 0.8349, 0.0013, 0.0542], ["Si", 0.6673, 0.1676, 0.0549], ["Si", 0.8349, 0.5001, 0.0541], ["Si", 0.0005, 0.8353, 0.0541], ["Si", 0.0004, 0.3338, 0.0543], ["C", 0.1667, 0.5, 0.0681], ["C", 0.3333, 0.8333, 0.0681], ["C", 0.1667, 1.0, 0.0681], ["C", 0.3333, 0.3333, 0.0681], ["C", 0.5, 0.6667, 0.0681], ["C", 0.5, 0.1667, 0.0681], ["C", 0.6667, 0.5, 0.0681], ["C", 0.8333, 0.8333, 0.0681], ["C", 0.6667, 1.0, 0.0681], ["C", 0.8333, 0.3333, 0.0681], ["C", 0.0, 0.6667, 0.0681], ["C", 0.0, 0.1667, 0.0681], ["Si", 0.1667, 0.5, 0.1091], ["Si", 0.3333, 0.8333, 0.1091], ["Si", 0.1667, 1.0, 0.1091], ["Si", 0.3333, 0.3333, 0.1091], ["Si", 0.5, 0.6667, 0.1091], ["Si", 0.5, 0.1667, 0.1091], ["Si", 0.6667, 0.5, 0.1091], ["Si", 0.8333, 0.8333, 0.1091], ["Si", 0.6667, 1.0, 0.1091], ["Si", 0.8333, 0.3333, 0.1091], ["Si", 0.0, 0.6667, 0.1091], ["Si", 0.0, 0.1667, 0.1091], ["C", 0.1667, 0.6667, 0.1228], ["C", 0.3333, 0.0, 0.1228], ["C", 0.1667, 0.1667, 0.1228], ["C", 0.3333, 0.5, 0.1228], ["C", 0.5, 0.8333, 0.1228], ["C", 0.5, 0.3333, 0.1228], ["C", 0.6667, 0.6667, 0.1228], ["C", 0.8333, 0.0, 0.1228], ["C", 0.6667, 0.1667, 0.1228], ["C", 0.8333, 0.5, 0.1228], ["C", 0.0, 0.8333, 0.1228], ["C", 0.0, 0.3333, 0.1228], ["Si", 0.1667, 0.6667, 0.1637], ["Si", 0.3333, 0.0, 0.1637], ["Si", 0.1667, 0.1667, 0.1637], ["Si", 0.3333, 0.5, 0.1637], ["Si", 0.5, 0.8333, 0.1637], ["Si", 0.5, 0.3333, 0.1637], ["Si", 0.6667, 0.6667, 0.1637], ["Si", 0.8333, 0.0, 0.1637], ["Si", 0.6667, 0.1667, 0.1637], ["Si", 0.8333, 0.5, 0.1637], ["Si", 0.0, 0.8333, 0.1637], ["Si", 0.0, 0.3333, 0.1637], ["C", 1.0, 0.5, 0.1772], ["C", 0.1667, 0.8333, 0.1772], ["C", 0.0, 0.0, 0.1772], ["C", 0.1667, 0.3333, 0.1772], ["C", 0.3333, 0.6667, 0.1772], ["C", 0.3333, 0.1667, 0.1772], ["C", 0.5, 0.5, 0.1772], ["C", 0.6667, 0.8333, 0.1772], ["C", 0.5, 1.0, 0.1772], ["C", 0.6667, 0.3333, 0.1772], ["C", 0.8333, 0.6667, 0.1772], ["C", 0.8333, 0.1667, 0.1772], ["Si", 1.0, 0.5, 0.2183], ["Si", 0.1667, 0.8333, 0.2183], ["Si", 0.0, 0.0, 0.2183], ["Si", 0.1667, 0.3333, 0.2183], ["Si", 0.3333, 0.6667, 0.2183], ["Si", 0.3333, 0.1667, 0.2183], ["Si", 0.5, 0.5, 0.2183], ["Si", 0.6667, 0.8333, 0.2183], ["Si", 0.5, 1.0, 0.2183], ["Si", 0.6667, 0.3333, 0.2183], ["Si", 0.8333, 0.6667, 0.2183], ["Si", 0.8333, 0.1667, 0.2183], ["C", 0.1667, 0.6667, 0.2319], ["C", 0.3333, 0.0, 0.2319], ["C", 0.1667, 0.1667, 0.2319], ["C", 0.3333, 0.5, 0.2319], ["C", 0.5, 0.8333, 0.2319], ["C", 0.5, 0.3333, 0.2319], ["C", 0.6667, 0.6667, 0.2319], ["C", 0.8333, 0.0, 0.2319], ["C", 0.6667, 0.1667, 0.2319], ["C", 0.8333, 0.5, 0.2319], ["C", 0.0, 0.8333, 0.2319], ["C", 0.0, 0.3333, 0.2319], ["H", 0.1667, 0.6667, 0.2551], ["H", 0.3333, 0.0, 0.2551], ["H", 0.1667, 0.1667, 0.2551], ["H", 0.3333, 0.5, 0.2551], ["H", 0.5, 0.8333, 0.2551], ["H", 0.5, 0.3333, 0.2551], ["H", 0.6667, 0.6667, 0.2551], ["H", 0.8333, 0.0, 0.2551], ["H", 0.6667, 0.1667, 0.2551], ["H", 0.8333, 0.5, 0.2551], ["H", 0.0, 0.8333, 0.2551], ["H", 0.0, 0.3333, 0.2551], ["O", 0.1891, 0.1912, 0.8733], ["Si", 0.3378, 0.6583, 0.6949], ["O", 0.7435, 0.998, 0.9184], ["N", 0.8714, 0.1824, 0.8408], ["O", 0.9771, 0.9691, 0.7365], ["N", 0.3225, 0.1341, 0.963], ["N", 0.2988, 0.4326, 0.7794], ["Al", 0.1771, 0.3245, 0.8996], ["Si", 0.1794, 0.8286, 0.6948], ["N", 0.3185, 0.9882, 0.68], ["Si", 0.0416, 0.9984, 0.7999], ["Al", 0.7891, 0.6794, 0.898], ["Si", 0.7151, 0.0387, 0.8437], ["N", 0.292, 0.4801, 0.6838], ["N", 0.4084, 0.6246, 0.841], ["Si", 0.9944, 0.2726, 0.8167], ["Si", 0.6768, 0.6907, 0.9533], ["Si", 0.1237, 0.3131, 0.7716], ["N", 0.5459, 0.6083, 0.7862], ["N", 0.9033, 0.6533, 0.8702], ["Si", 0.7524, 0.5343, 0.8531], ["O", 0.4814, 0.5176, 0.7317], ["Si", 0.2653, 0.8943, 0.9018], ["O", 0.4825, 0.1311, 0.7275], ["N", 0.1972, 0.6852, 0.6821], ["Si", 0.5012, 0.3199, 0.6444], ["Si", 0.8237, 0.2071, 0.7628], ["Si", 0.6757, 0.2462, 0.8873], ["O", 0.6423, 0.0774, 0.8758], ["N", 0.1839, 0.9009, 0.8692], ["Si", 0.0046, 0.2056, 0.6457], ["N", 0.009, 0.2235, 0.92], ["O", 0.0212, 0.783, 0.6823], ["Si", 0.9189, 0.0382, 0.9239], ["O", 0.5174, 0.7794, 0.8901], ["O", 0.8289, 0.2332, 0.7288], ["Si", 0.1621, 0.9882, 0.951], ["N", 0.194, 0.8264, 0.6304], ["Si", 0.3404, 0.9902, 0.6439], ["O", 0.1777, 0.4726, 0.8842], ["O", 0.8414, 0.1892, 0.9645], ["O", 0.4107, 0.9447, 0.7784], ["Si", 0.5358, 0.0744, 0.7968], ["Al", 0.4493, 0.0928, 0.9418], ["O", 0.6826, 0.0375, 0.6783], ["Si", 0.8184, 0.8705, 0.6427], ["Al", 0.8313, 0.1809, 0.6943], ["N", 0.4639, 0.4592, 0.6329], ["Si", 0.9289, 0.3086, 0.9383], ["O", 0.8079, 0.0477, 0.7676], ["Al", 0.5177, 0.6888, 0.7452], ["O", 0.0742, 0.0069, 0.8355], ["O", 0.6953, 0.8768, 0.8491], ["Si", 0.8622, 0.7136, 0.6701], ["N", 0.6644, 0.2002, 0.7736], ["O", 0.5216, 0.024, 0.9665], ["N", 0.407, 0.3625, 0.8278], ["N", 0.3793, 0.7258, 0.7302], ["Si", 0.5881, 0.263, 0.7496], ["Si", 0.8364, 0.9183, 0.7574], ["O", 0.1639, 0.0118, 0.7761], ["O", 0.22, 0.0081, 0.9173], ["Si", 0.1649, 0.6582, 0.6453], ["N", 0.0042, 0.206, 0.6812], ["O", 0.2071, 0.3554, 0.9669], ["N", 0.6698, 0.8683, 0.6306], ["N", 0.157, 0.8277, 0.9626], ["Si", 0.5826, 0.9398, 0.9045], ["N", 0.1647, 0.3969, 0.8301], ["N", 0.9923, 0.5172, 0.6324], ["N", 0.7073, 0.512, 0.8179], ["Al", 0.2116, 0.2469, 0.8344], ["Si", 0.3446, 0.4899, 0.9505], ["N", 0.6716, 0.3506, 0.63], ["O", 0.8067, 0.6687, 0.9669], ["N", 0.8567, 0.2154, 0.6307], ["Si", 0.3833, 0.1433, 0.7009], ["O", 0.8003, 0.3386, 0.6787], ["Si", 0.4519, 0.4497, 0.7634], ["N", 0.3606, 0.1551, 0.6304], ["Al", 0.7304, 0.6706, 0.7979], ["Al", 0.3359, 0.855, 0.7468], ["O", 0.3141, 0.6345, 0.9611], ["Si", 0.1026, 0.0063, 0.8718], ["Si", 0.0836, 0.7087, 0.872], ["O", 0.7245, 0.5234, 0.9188], ["O", 0.8182, 0.8393, 0.6769], ["Si", 0.5631, 0.7209, 0.8615], ["N", 0.2433, 0.1543, 0.7159], ["N", 0.6556, 0.3495, 0.8606], ["O", 0.6997, 0.3947, 0.7285], ["O", 0.1118, 0.2942, 0.7377], ["N", 0.0017, 0.9972, 0.9563], ["N", 0.4368, 0.9559, 0.9135], ["N", 0.2955, 0.6197, 0.6304], ["Si", 0.6882, 0.3942, 0.6939], ["O", 0.4781, 0.7723, 0.6748], ["O", 0.4942, 0.3235, 0.7665], ["Si", 0.5515, 0.3369, 0.8279], ["O", 0.7553, 0.5562, 0.6822], ["O", 0.5953, 0.0011, 0.819], ["O", 0.143, 0.638, 0.8478], ["O", 0.67, 0.8275, 0.9676], ["N", 0.1506, 0.7128, 0.9063], ["O", 0.9709, 0.0283, 0.6305], ["Si", 0.5766, 0.9167, 0.6559], ["Si", 0.8313, 0.3593, 0.643], ["N", 0.8749, 0.8542, 0.7897], ["N", 0.0791, 0.1759, 0.7992], ["Si", 0.7039, 0.3794, 0.9316], ["O", 0.6645, 0.3366, 0.9648], ["N", 0.8429, 0.7264, 0.6327], ["N", 0.5129, 0.5403, 0.964], ["N", 0.8114, 0.3246, 0.9135], ["O", 0.4905, 0.173, 0.8163], ["N", 0.5139, 0.2928, 0.6809], ["N", 0.1649, 0.3243, 0.6302], ["O", 0.5563, 0.2389, 0.9143], ["O", 0.9649, 0.9618, 0.8951], ["O", 0.6545, 0.6293, 0.8678], ["Si", 0.2221, 0.5406, 0.8528], ["Al", 0.1754, 0.2883, 0.7039], ["O", 0.6981, 0.804, 0.7402], ["Si", 0.392, 0.5055, 0.8124], ["N", 0.974, 0.3302, 0.7826], ["Si", 0.1455, 0.0059, 0.7398], ["Si", 0.312, 0.4754, 0.6471], ["N", 0.0051, 0.4771, 0.9578], ["O", 0.7269, 0.757, 0.9215], ["Al", 0.1422, 0.6616, 0.9442], ["N", 0.4921, 0.9831, 0.6327], ["N", 0.1884, 0.8714, 0.7306], ["O", 0.338, 0.4359, 0.9184]]}, "structure_after_r2scan": {"lattice_angstrom": [[9.228, 5.328, 0.0], [-9.228, 5.328, 0.0], [0.0, 0.0, 46.143]], "sites_fractional": [["Si", 0.9995, 0.5034, 0.5937], ["Si", 0.169, 0.831, 0.5937], ["Si", 0.9981, 0.0052, 0.5925], ["Si", 0.1668, 0.3328, 0.593], ["Si", 0.3268, 0.6574, 0.594], ["Si", 0.3356, 0.1626, 0.5936], ["Si", 0.4951, 0.4942, 0.5954], ["Si", 0.6603, 0.8362, 0.5936], ["Si", 0.5007, 0.996, 0.595], ["Si", 0.6661, 0.3364, 0.5926], ["Si", 0.8338, 0.674, 0.5963], ["Si", 0.8344, 0.1743, 0.5935], ["C", 0.1649, 0.665, 0.5795], ["C", 0.3344, 0.9975, 0.58], ["C", 0.1676, 0.1657, 0.5805], ["C", 0.3338, 0.4974, 0.5797], ["C", 0.4941, 0.829, 0.5803], ["C", 0.4989, 0.3327, 0.5798], ["C", 0.6638, 0.6668, 0.5821], ["C", 0.8313, 0.003, 0.5799], ["C", 0.6652, 0.1667, 0.5806], ["C", 0.8335, 0.5053, 0.5807], ["C", 0.0015, 0.8372, 0.5815], ["C", 0.0017, 0.3369, 0.5795], ["Si", 0.1662, 0.666, 0.5391], ["Si", 0.3338, 0.9994, 0.5393], ["Si", 0.1669, 0.166, 0.5392], ["Si", 0.3338, 0.4997, 0.5392], ["Si", 0.4985, 0.8322, 0.5394], ["Si", 0.4998, 0.3334, 0.5392], ["Si", 0.6657, 0.666, 0.5402], ["Si", 0.8329, 0.0008, 0.5391], ["Si", 0.6661, 0.1661, 0.5395], ["Si", 0.8336, 0.5017, 0.5396], ["Si", 0.0003, 0.834, 0.5397], ["Si", 0.0006, 0.3345, 0.5391], ["C", 0.1667, 0.5, 0.5258], ["C", 0.3333, 0.8333, 0.5258], ["C", 0.1667, 1.0, 0.5258], ["C", 0.3333, 0.3333, 0.5258], ["C", 0.5, 0.6667, 0.5258], ["C", 0.5, 0.1667, 0.5258], ["C", 0.6667, 0.5, 0.5258], ["C", 0.8333, 0.8333, 0.5258], ["C", 0.6667, 1.0, 0.5258], ["C", 0.8333, 0.3333, 0.5258], ["C", 0.0, 0.6667, 0.5258], ["C", 0.0, 0.1667, 0.5258], ["Si", 0.1667, 0.5, 0.4848], ["Si", 0.3333, 0.8333, 0.4848], ["Si", 0.1667, 1.0, 0.4848], ["Si", 0.3333, 0.3333, 0.4848], ["Si", 0.5, 0.6667, 0.4848], ["Si", 0.5, 0.1667, 0.4848], ["Si", 0.6667, 0.5, 0.4848], ["Si", 0.8333, 0.8333, 0.4848], ["Si", 0.6667, 1.0, 0.4848], ["Si", 0.8333, 0.3333, 0.4848], ["Si", 0.0, 0.6667, 0.4848], ["Si", 0.0, 0.1667, 0.4848], ["C", 0.1667, 0.6667, 0.4711], ["C", 0.3333, 0.0, 0.4711], ["C", 0.1667, 0.1667, 0.4711], ["C", 0.3333, 0.5, 0.4711], ["C", 0.5, 0.8333, 0.4711], ["C", 0.5, 0.3333, 0.4711], ["C", 0.6667, 0.6667, 0.4711], ["C", 0.8333, 0.0, 0.4711], ["C", 0.6667, 0.1667, 0.4711], ["C", 0.8333, 0.5, 0.4711], ["C", 0.0, 0.8333, 0.4711], ["C", 0.0, 0.3333, 0.4711], ["Si", 0.1667, 0.6667, 0.4302], ["Si", 0.3333, 0.0, 0.4302], ["Si", 0.1667, 0.1667, 0.4302], ["Si", 0.3333, 0.5, 0.4302], ["Si", 0.5, 0.8333, 0.4302], ["Si", 0.5, 0.3333, 0.4302], ["Si", 0.6667, 0.6667, 0.4302], ["Si", 0.8333, 0.0, 0.4302], ["Si", 0.6667, 0.1667, 0.4302], ["Si", 0.8333, 0.5, 0.4302], ["Si", 0.0, 0.8333, 0.4302], ["Si", 0.0, 0.3333, 0.4302], ["C", 1.0, 0.5, 0.4167], ["C", 0.1667, 0.8333, 0.4167], ["C", 0.0, 0.0, 0.4167], ["C", 0.1667, 0.3333, 0.4167], ["C", 0.3333, 0.6667, 0.4167], ["C", 0.3333, 0.1667, 0.4167], ["C", 0.5, 0.5, 0.4167], ["C", 0.6667, 0.8333, 0.4167], ["C", 0.5, 1.0, 0.4167], ["C", 0.6667, 0.3333, 0.4167], ["C", 0.8333, 0.6667, 0.4167], ["C", 0.8333, 0.1667, 0.4167], ["Si", 1.0, 0.5, 0.3756], ["Si", 0.1667, 0.8333, 0.3756], ["Si", 0.0, 0.0, 0.3756], ["Si", 0.1667, 0.3333, 0.3756], ["Si", 0.3333, 0.6667, 0.3756], ["Si", 0.3333, 0.1667, 0.3756], ["Si", 0.5, 0.5, 0.3756], ["Si", 0.6667, 0.8333, 0.3756], ["Si", 0.5, 1.0, 0.3756], ["Si", 0.6667, 0.3333, 0.3756], ["Si", 0.8333, 0.6667, 0.3756], ["Si", 0.8333, 0.1667, 0.3756], ["C", 0.1667, 0.6667, 0.362], ["C", 0.3333, 0.0, 0.362], ["C", 0.1667, 0.1667, 0.362], ["C", 0.3333, 0.5, 0.362], ["C", 0.5, 0.8333, 0.362], ["C", 0.5, 0.3333, 0.362], ["C", 0.6667, 0.6667, 0.362], ["C", 0.8333, 0.0, 0.362], ["C", 0.6667, 0.1667, 0.362], ["C", 0.8333, 0.5, 0.362], ["C", 0.0, 0.8333, 0.362], ["C", 0.0, 0.3333, 0.362], ["H", 0.1667, 0.6667, 0.3388], ["H", 0.3333, 0.0, 0.3388], ["H", 0.1667, 0.1667, 0.3388], ["H", 0.3333, 0.5, 0.3388], ["H", 0.5, 0.8333, 0.3388], ["H", 0.5, 0.3333, 0.3388], ["H", 0.6667, 0.6667, 0.3388], ["H", 0.8333, 0.0, 0.3388], ["H", 0.6667, 0.1667, 0.3388], ["H", 0.8333, 0.5, 0.3388], ["H", 0.0, 0.8333, 0.3388], ["H", 0.0, 0.3333, 0.3388], ["Si", 0.9985, 0.4899, 0.9966], ["Si", 0.1655, 0.8298, 0.0], ["Si", 0.9948, 0.9994, 0.9964], ["Si", 0.1721, 0.333, 0.0018], ["Si", 0.3317, 0.662, 0.9991], ["Si", 0.3314, 0.1606, 0.9999], ["Si", 0.5037, 0.5046, 0.0015], ["Si", 0.6653, 0.8332, 0.0022], ["Si", 0.5012, 0.0031, 0.0006], ["Si", 0.6661, 0.3334, 0.0007], ["Si", 0.8321, 0.6668, 0.0016], ["Si", 0.8334, 0.1693, 0.9998], ["C", 0.164, 0.6606, 0.0117], ["C", 0.3325, 0.9961, 0.0148], ["C", 0.1636, 0.1621, 0.013], ["C", 0.3357, 0.5016, 0.0149], ["C", 0.4966, 0.8314, 0.0129], ["C", 0.4989, 0.3327, 0.013], ["C", 0.6679, 0.6677, 0.016], ["C", 0.8331, 0.002, 0.0126], ["C", 0.6688, 0.1691, 0.0142], ["C", 0.8361, 0.4992, 0.0124], ["C", 0.9997, 0.8354, 0.0129], ["C", 0.0022, 0.3315, 0.0133], ["Si", 0.166, 0.6651, 0.0538], ["Si", 0.333, 0.9991, 0.0547], ["Si", 0.1652, 0.1646, 0.0541], ["Si", 0.334, 0.5009, 0.0551], ["Si", 0.4983, 0.8323, 0.0543], ["Si", 0.4995, 0.3329, 0.0543], ["Si", 0.6666, 0.6665, 0.0556], ["Si", 0.8346, 0.0009, 0.0541], ["Si", 0.6672, 0.1673, 0.0547], ["Si", 0.8346, 0.4997, 0.054], ["Si", 0.0002, 0.8349, 0.0541], ["Si", 0.0002, 0.3334, 0.0543], ["C", 0.1667, 0.5, 0.0681], ["C", 0.3333, 0.8333, 0.0681], ["C", 0.1667, 1.0, 0.0681], ["C", 0.3333, 0.3333, 0.0681], ["C", 0.5, 0.6667, 0.0681], ["C", 0.5, 0.1667, 0.0681], ["C", 0.6667, 0.5, 0.0681], ["C", 0.8333, 0.8333, 0.0681], ["C", 0.6667, 1.0, 0.0681], ["C", 0.8333, 0.3333, 0.0681], ["C", 0.0, 0.6667, 0.0681], ["C", 0.0, 0.1667, 0.0681], ["Si", 0.1667, 0.5, 0.1091], ["Si", 0.3333, 0.8333, 0.1091], ["Si", 0.1667, 1.0, 0.1091], ["Si", 0.3333, 0.3333, 0.1091], ["Si", 0.5, 0.6667, 0.1091], ["Si", 0.5, 0.1667, 0.1091], ["Si", 0.6667, 0.5, 0.1091], ["Si", 0.8333, 0.8333, 0.1091], ["Si", 0.6667, 1.0, 0.1091], ["Si", 0.8333, 0.3333, 0.1091], ["Si", 0.0, 0.6667, 0.1091], ["Si", 0.0, 0.1667, 0.1091], ["C", 0.1667, 0.6667, 0.1228], ["C", 0.3333, 0.0, 0.1228], ["C", 0.1667, 0.1667, 0.1228], ["C", 0.3333, 0.5, 0.1228], ["C", 0.5, 0.8333, 0.1228], ["C", 0.5, 0.3333, 0.1228], ["C", 0.6667, 0.6667, 0.1228], ["C", 0.8333, 0.0, 0.1228], ["C", 0.6667, 0.1667, 0.1228], ["C", 0.8333, 0.5, 0.1228], ["C", 0.0, 0.8333, 0.1228], ["C", 0.0, 0.3333, 0.1228], ["Si", 0.1667, 0.6667, 0.1637], ["Si", 0.3333, 0.0, 0.1637], ["Si", 0.1667, 0.1667, 0.1637], ["Si", 0.3333, 0.5, 0.1637], ["Si", 0.5, 0.8333, 0.1637], ["Si", 0.5, 0.3333, 0.1637], ["Si", 0.6667, 0.6667, 0.1637], ["Si", 0.8333, 0.0, 0.1637], ["Si", 0.6667, 0.1667, 0.1637], ["Si", 0.8333, 0.5, 0.1637], ["Si", 0.0, 0.8333, 0.1637], ["Si", 0.0, 0.3333, 0.1637], ["C", 1.0, 0.5, 0.1772], ["C", 0.1667, 0.8333, 0.1772], ["C", 0.0, 0.0, 0.1772], ["C", 0.1667, 0.3333, 0.1772], ["C", 0.3333, 0.6667, 0.1772], ["C", 0.3333, 0.1667, 0.1772], ["C", 0.5, 0.5, 0.1772], ["C", 0.6667, 0.8333, 0.1772], ["C", 0.5, 1.0, 0.1772], ["C", 0.6667, 0.3333, 0.1772], ["C", 0.8333, 0.6667, 0.1772], ["C", 0.8333, 0.1667, 0.1772], ["Si", 1.0, 0.5, 0.2183], ["Si", 0.1667, 0.8333, 0.2183], ["Si", 0.0, 0.0, 0.2183], ["Si", 0.1667, 0.3333, 0.2183], ["Si", 0.3333, 0.6667, 0.2183], ["Si", 0.3333, 0.1667, 0.2183], ["Si", 0.5, 0.5, 0.2183], ["Si", 0.6667, 0.8333, 0.2183], ["Si", 0.5, 1.0, 0.2183], ["Si", 0.6667, 0.3333, 0.2183], ["Si", 0.8333, 0.6667, 0.2183], ["Si", 0.8333, 0.1667, 0.2183], ["C", 0.1667, 0.6667, 0.2319], ["C", 0.3333, 0.0, 0.2319], ["C", 0.1667, 0.1667, 0.2319], ["C", 0.3333, 0.5, 0.2319], ["C", 0.5, 0.8333, 0.2319], ["C", 0.5, 0.3333, 0.2319], ["C", 0.6667, 0.6667, 0.2319], ["C", 0.8333, 0.0, 0.2319], ["C", 0.6667, 0.1667, 0.2319], ["C", 0.8333, 0.5, 0.2319], ["C", 0.0, 0.8333, 0.2319], ["C", 0.0, 0.3333, 0.2319], ["H", 0.1667, 0.6667, 0.2551], ["H", 0.3333, 0.0, 0.2551], ["H", 0.1667, 0.1667, 0.2551], ["H", 0.3333, 0.5, 0.2551], ["H", 0.5, 0.8333, 0.2551], ["H", 0.5, 0.3333, 0.2551], ["H", 0.6667, 0.6667, 0.2551], ["H", 0.8333, 0.0, 0.2551], ["H", 0.6667, 0.1667, 0.2551], ["H", 0.8333, 0.5, 0.2551], ["H", 0.0, 0.8333, 0.2551], ["H", 0.0, 0.3333, 0.2551], ["O", 0.1821, 0.1803, 0.8702], ["Si", 0.3357, 0.6521, 0.6947], ["O", 0.7437, 0.9918, 0.9181], ["N", 0.863, 0.1789, 0.841], ["O", 0.9775, 0.9614, 0.7352], ["N", 0.3182, 0.1305, 0.9637], ["N", 0.2999, 0.4248, 0.7799], ["Al", 0.1756, 0.3211, 0.8987], ["Si", 0.1787, 0.8233, 0.6948], ["N", 0.318, 0.9834, 0.68], ["Si", 0.0355, 0.9857, 0.8003], ["Al", 0.7782, 0.6638, 0.8973], ["Si", 0.7102, 0.0312, 0.8434], ["N", 0.2896, 0.474, 0.6838], ["N", 0.4097, 0.6221, 0.8393], ["Si", 0.9896, 0.2636, 0.8174], ["Si", 0.6749, 0.6859, 0.9528], ["Si", 0.1239, 0.3043, 0.7726], ["N", 0.5504, 0.6004, 0.7846], ["N", 0.901, 0.6435, 0.8706], ["Si", 0.7572, 0.5233, 0.852], ["O", 0.4782, 0.5072, 0.7308], ["Si", 0.2675, 0.8878, 0.9015], ["O", 0.4836, 0.1245, 0.7271], ["N", 0.1956, 0.6798, 0.6821], ["Si", 0.5015, 0.3163, 0.6445], ["Si", 0.8226, 0.1962, 0.7627], ["Si", 0.6734, 0.2372, 0.8872], ["O", 0.6389, 0.0684, 0.8757], ["N", 0.1818, 0.8962, 0.8698], ["Si", 0.0042, 0.2024, 0.646], ["N", 0.0085, 0.2205, 0.9195], ["O", 0.0213, 0.7797, 0.6821], ["Si", 0.9205, 0.0348, 0.9237], ["O", 0.5187, 0.7717, 0.8893], ["O", 0.8284, 0.225, 0.7288], ["Si", 0.1613, 0.9844, 0.9511], ["N", 0.1943, 0.8227, 0.6305], ["Si", 0.3402, 0.9863, 0.6439], ["O", 0.1864, 0.4735, 0.8833], ["O", 0.8416, 0.1851, 0.9644], ["O", 0.4058, 0.9356, 0.7783], ["Si", 0.5317, 0.0658, 0.7966], ["Al", 0.4371, 0.0823, 0.9407], ["O", 0.6813, 0.031, 0.6784], ["Si", 0.8176, 0.8664, 0.6429], ["Al", 0.8302, 0.1736, 0.6943], ["N", 0.4621, 0.4541, 0.633], ["Si", 0.928, 0.3049, 0.9383], ["O", 0.808, 0.0374, 0.7672], ["Al", 0.5193, 0.6809, 0.7434], ["O", 0.0392, 0.9604, 0.8354], ["O", 0.6961, 0.8721, 0.8484], ["Si", 0.8622, 0.7097, 0.67], ["N", 0.6632, 0.1902, 0.7735], ["O", 0.5152, 0.0227, 0.9663], ["N", 0.4142, 0.365, 0.8278], ["N", 0.3772, 0.7163, 0.7301], ["Si", 0.5892, 0.255, 0.7494], ["Si", 0.836, 0.9088, 0.7559], ["O", 0.1601, 0.0057, 0.776], ["O", 0.2357, 0.0067, 0.9186], ["Si", 0.1637, 0.6544, 0.6453], ["N", 0.0035, 0.1999, 0.6814], ["O", 0.2062, 0.3522, 0.9671], ["N", 0.6696, 0.8643, 0.6307], ["N", 0.1548, 0.8233, 0.9627], ["Si", 0.5826, 0.9313, 0.9042], ["N", 0.1571, 0.3918, 0.83], ["N", 0.9912, 0.514, 0.6325], ["N", 0.7119, 0.5024, 0.8169], ["Al", 0.2192, 0.2566, 0.8336], ["Si", 0.3424, 0.4853, 0.9505], ["N", 0.6718, 0.3477, 0.6302], ["O", 0.8048, 0.6653, 0.9668], ["N", 0.8566, 0.2124, 0.631], ["Si", 0.3841, 0.1382, 0.7009], ["O", 0.8011, 0.3346, 0.6789], ["Si", 0.4498, 0.44, 0.7625], ["N", 0.3613, 0.1518, 0.6306], ["Al", 0.7344, 0.6606, 0.7966], ["Al", 0.3327, 0.8443, 0.7469], ["O", 0.3115, 0.6303, 0.9611], ["Si", 0.0934, 0.9953, 0.8696], ["Si", 0.0827, 0.704, 0.8721], ["O", 0.7134, 0.5112, 0.9187], ["O", 0.8174, 0.8348, 0.677], ["Si", 0.564, 0.7155, 0.8605], ["N", 0.245, 0.1491, 0.7162], ["N", 0.6553, 0.3401, 0.8602], ["O", 0.7014, 0.3882, 0.7286], ["O", 0.1131, 0.2819, 0.7388], ["N", 0.0015, 0.9941, 0.956], ["N", 0.4373, 0.9453, 0.9135], ["N", 0.2929, 0.6142, 0.6304], ["Si", 0.6892, 0.3901, 0.694], ["O", 0.4759, 0.7669, 0.6747], ["O", 0.495, 0.3161, 0.7661], ["Si", 0.5525, 0.3302, 0.8275], ["O", 0.757, 0.5532, 0.6829], ["O", 0.587, 0.9907, 0.8193], ["O", 0.144, 0.6365, 0.8476], ["O", 0.6698, 0.8235, 0.9672], ["N", 0.1502, 0.707, 0.9062], ["O", 0.9699, 0.0244, 0.6306], ["Si", 0.5754, 0.9115, 0.6557], ["Si", 0.8311, 0.3558, 0.6431], ["N", 0.8727, 0.8434, 0.7877], ["N", 0.0796, 0.1663, 0.8017], ["Si", 0.6974, 0.3689, 0.9315], ["O", 0.6626, 0.3341, 0.9649], ["N", 0.8421, 0.7226, 0.6328], ["N", 0.5105, 0.5379, 0.9641], ["N", 0.8074, 0.3165, 0.9137], ["O", 0.4861, 0.1659, 0.8157], ["N", 0.5151, 0.2885, 0.681], ["N", 0.1639, 0.32, 0.6304], ["O", 0.5518, 0.2287, 0.9139], ["O", 0.9693, 0.9599, 0.8954], ["O", 0.6521, 0.6224, 0.8666], ["Si", 0.2229, 0.5386, 0.8515], ["Al", 0.1743, 0.281, 0.7043], ["O", 0.6984, 0.7966, 0.7382], ["Si", 0.4059, 0.5086, 0.811], ["N", 0.9718, 0.3171, 0.7828], ["Si", 0.1455, 0.9997, 0.7397], ["Si", 0.3107, 0.4707, 0.6471], ["N", 0.0034, 0.4734, 0.9579], ["O", 0.7259, 0.7499, 0.921], ["Al", 0.1404, 0.6574, 0.9443], ["N", 0.4916, 0.9791, 0.6328], ["N", 0.1873, 0.8639, 0.7307], ["O", 0.3344, 0.4273, 0.9186]]}, "definitions": "The barrier for holes is the channel's valence edge less the insulator's, and that for electrons is the insulator's conduction edge less the channel's. By our own rule, the glass's valence edge passes over one filled level for every 20 anions, which in oxides usually puts it 0.2 to 0.7 eV under the highest, and with nitrogen can put it further. Its conduction edge passes over up to as many empty levels that are spread over fewer than ten atoms.", "run_times": ["r²SCAN and HSE06 on the channel's crystal (8 atoms): 8 s on 16 vCPUs (Intel Xeon).", "melt, quench and vibrations of the glass with PET-MAD, 6 runs (126 atoms): 1,090 to 1,171 s each on 4 vCPUs (Intel Xeon).", "r²SCAN relaxation of the glass in the DFT code, 5 runs (126 atoms): 115 to 308 s each on 16 vCPUs (AMD EPYC, Intel Xeon).", "levels of the glass in the DFT code, once with HSE06 and twice with dielectric-dependent PBE0, 5 runs (126 atoms): 149 to 231 s each on 16 vCPUs (AMD EPYC).", "r²SCAN relaxation of the glass in the DFT code, with no result: 765 s on 16 vCPUs (Intel Xeon).", "melt and quench of the insulator on the channel with PET-MAD, 10 runs (301 atoms): 784 to 2,051 s each on 16 vCPUs (AMD EPYC, Intel Xeon).", "r²SCAN relaxation of the stack in the DFT code, 10 runs (397 atoms): 157 to 640 s each on 16 vCPUs (AMD EPYC, Intel Xeon)."]}